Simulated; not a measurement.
{"formula": "Rb2NaAmBr6", "space_group": "Fm-3m", "property": "effective masses", "method": {"name": "r²SCAN+rVV10 without spin–orbit coupling or phonons, as the bare bands' conductivity masses, averaged over each edge's carriers at 300 K", "program": "The DFT code and BoltzTraP2 26.3.1"}, "notes": ["The distance to the next band is the least at one k-point, among the states within 0.1 eV of the edge.", "The masses are averaged over magnetic domains.", "A density-of-states mass is that of one band with both spins which would hold as many carriers.", "Spin–orbit coupling splits a degenerate valence top, and in our tests on nine cubic crystals made the holes' density-of-states mass 1.8 times lighter.", "The moments are held in their order, which a real crystal may have lost at 300 K. Another order, even of nearly the same energy, can halve or double a heavy mass.", "In reality an actinide's 5f bands are much changed by spin–orbit coupling and by correlation, which are left out, so the figures for any edge that is made of them are only a rough guide.", "The remaining notes are on the crystal's structure and ground state.", "Nearly all the compounds of Am from which the hull is built are copies of like elements' compounds, so a missing competing phase is likelier than usual.", "A partly filled 5f shell has several states in r²SCAN, and a calculation can end in one that is up to 0.1 eV per atom above the lowest, with another gap and another ranking of the magnetic orders. In our tests against measurement, r²SCAN bound trivalent americium too weakly, by about 0.8 eV for each Am atom, and tetravalent by 0.4. So it can make americium divalent where it really isn't.", "The ground state's moments on americium are the spins alone, without the orbital moments that spin–orbit coupling brings. In trivalent americium, the usual kind, the orbital moment cancels the spin, so americium may really have no moment.", "r²SCAN puts the filled 5f levels of americium too high and the empty ones too low, so the real gap may be much wider than r²SCAN's, as it was by 1.5 to 2 eV in our tests of three dioxides.", "With spin–orbit coupling a gap in r²SCAN+rVV10 is usually too narrow, so it needn't be nearer the real one than the gap without.", "r²SCAN+rVV10 can choose the wrong magnetic order, or give one to a crystal that really has none."], "caution": "Some of these results are doubtful; see the notes after them.", "values": {"electron_mass_mₑ": 4.4, "electron_density_of_states_mass_mₑ": 2.5, "effective_density_of_conduction_states_at_300_K_per_cm3": 1e+20, "conduction_bottom_at": "L", "distance_to_the_next_conduction_band_of_its_spin_eV": 3.4, "distance_to_the_conduction_bottom_of_the_other_spin_eV": 2.65, "hole_mass_mₑ": 5.3, "hole_density_of_states_mass_mₑ": 7.8, "effective_density_of_valence_states_at_300_K_per_cm3": 5.4e+20, "valence_top_at": "Γ", "distance_to_the_next_valence_band_of_its_spin_eV": 0.0, "distance_to_the_valence_top_of_the_other_spin_eV": 0.99}, "structure": {"cell": {"a": 11.258}, "sites": [["Rb", "8c", 0.25, 0.25, 0.25], ["Na", "4a", 0, 0, 0], ["Am", "4b", 0.5, 0.5, 0.5], ["Br", "24e", 0.249, 0, 0]], "relaxed_in": "r²SCAN+rVV10", "starting_structure": "a guess, made by putting other elements into another crystal's structure, with its cell estimated from like compounds, by learned potentials and a fit to DFT's volumes"}, "ground_state": {"method": "r²SCAN+rVV10", "program": "dft", "energy_above_hull_meV_per_atom": 59, "magnetic_order": "ferromagnetic", "kind_of_order_is_decided_in_this_method": false}, "notes_on_the_results": {"notes": ["Two bands of one spin meet at the valence top, to within 5 meV.", "The gap of these bands, 0.47 eV, is well under HSE06's, 2.55, so their edges may be other states than the real ones, or have other shapes.", "The remaining notes are on the crystal's structure and ground state.", "The magnetic order is undecided, since the lowest states are too close to rank with confidence.", "A distortion to a lower symmetry strains the crystal by up to 1.5%, which is averaged out in the structure that is given."], "on_the_method": {"known_error": "We have no test on magnets or on bands as narrow as its electrons' and holes', whose masses depend strongly on the functional, and whose real carriers often hop as small polarons."}}, "run_times": {"this_property": ["r²SCAN+rVV10 single point with band energies, 6 runs (10 atoms, 5×5×5 k-mesh, spin-polarised): from 12 s (bands at 1 k-point) to 75 s (bands at 320 k-points) on 16 vCPUs, summing to 3.3 min.", "BoltzTraP2, band interpolation and Boltzmann transport (10 atoms, 5 bands, 135 irreducible k-points): 5 s on 4 vCPUs (AMD EPYC).", "Together these used 54 vCPU-minutes."]}}